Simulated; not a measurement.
{"material": "amorphous SiO₂/largely crystalline HfO₂ with an oxide layer of 75% Sm and 25% P", "family": "dipole layers between amorphous silica and largely crystalline hafnia", "design": {"dopant": "Sm", "codopant": "P", "share": 25}, "added_cations_1e14_per_cm2": {"P": 1.81, "Sm": 5.44}, "method": "Learned potentials made this structure. NEP89 quenched the two films, and PET-MAD relaxed them, and then, with every mass set to 25 u, melted the middle of the stack at 5000 K, held it at 3200 K for 4.5 ps, cooled it to 1400 K in 9 ps and then to 100 K, and relaxed it. r²SCAN in our DFT code at 500 eV (PAW, Γ point, dipole correction) then relaxed it for up to 12 steps, towards 0.12 eV/Å. Atoms tagged 0 stayed where the potentials put them, and those tagged 2 moved as one body. The undoped stacks' and crystalline oxides' values were calculated beforehand in our DFT code, with the same PAW files. A threshold shift is the vacuum step of a blank, which is the same stack with a layer of HfO₂, less this stack's. The learned potential is poor for open 4f shells, so it melted Y in place of Sm, and only the DFT relaxation tells the two apart. There Sm is trivalent, with its 4f electrons held in the core, so their levels are left out of the gap. In trials with P alone, no chain of bonds joined the silica to the hafnia in 3 of 16 cells. The shift of such a cell is that of two separate faces with the oxide between them, and not of a bonded gate stack.", "check_against_measurements": "This method missed its check: for six elements, differences between mean shifts were 0.32 V off, where 0.25 was allowed and predicting no change gives 0.44. That supports a large change's direction, and not its size. The other quantities are unchecked. No measured shift was compared for P. No measured shift was compared for Sm.", "limits": "There is no silicon channel, gate metal or fixed charge, and the layer was put at the interface by hand. The potentials have no explicit long-range electrostatics. PET-MAD's energies favour large dipoles more than r²SCAN's do, so it probably exaggerates differences between layers. The slab's free faces can set its gap. The melt's height is fixed by an assumed volume for each oxide, which the added thickness mostly repeats.", "note": "This is one small glass. Its step scatters from glass to glass by 0.6 to 1.2 V, depending on the layer, so only the mean of many is a prediction. A state's shares are as our DFT code divides it among the atoms, and another division would give other shares.", "caution": "Some of these results are doubtful; see the notes after them.", "zero_of_the_shifts": "The blank only adds HfO₂ to HfO₂, which should shift nothing, yet its vacuum step lies 0.26 ± 0.05 V from that of the stack with no layer, for an unknown cause. So the zero of these shifts is unsure by about that much, and those from the blank were mostly more negative than the measured ones.", "threshold_shift_of_all_cells_V": {"mean": -0.531, "standard_error": 0.08, "cells": 126, "mean_from_the_stack_with_no_layer": -0.278}, "r2SCAN": {"vacuum_step_hafnia_less_silica_eV": -1.405, "slab_gap_eV": 4.084, "highest_filled_state_shares": {"O": 0.95, "Si": 0.02, "Hf": 0.0, "Sm": 0.03, "P": 0.0}, "lowest_empty_state_shares": {"O": 0.39, "Si": 0.0, "Hf": 0.6, "Sm": 0.0, "P": 0.0}, "threshold_shift_V": -0.221, "largest_force_left_eV_per_angstrom": 0.088, "dopants": {"P": {"effective_coordination_number": 3.94, "oxygen_bond_angstrom": 1.537, "share_of_its_oxygens_on_Si": 0.5, "share_of_its_oxygens_on_Hf": 0.5}, "Sm": {"effective_coordination_number": 5.49, "oxygen_bond_angstrom": 2.327, "share_of_its_oxygens_on_Si": 0.43, "share_of_its_oxygens_on_Hf": 0.71}}, "Si_O_Si_bridges": 40, "oxygens_on_one_Si": 18, "O_O_bonds": 0}, "structure_from_the_learned_potentials": {"cell_angstrom": [10.5, 10.5, 29.0], "elements": "O Si O O O O O O O O O O O Si Si Si O O Si Si O O O O Si Si O Si Si O Si O Si O O O O Si O Si Si O O O Si O O O O O Si O O O O O O O Si O Si O Si O O Si Si Si Si O O O O Hf O O O Hf O O O Hf O O Hf O O Hf Hf O O Hf O O O O Hf O O O O Hf Hf O Hf O Hf Hf O Hf O O O Hf O O Hf O O Hf O O O Hf Hf O Hf O O O O Hf Hf O O Hf O O O O O Hf O O O O O O Sm Sm O O Sm O O P O O O Sm O O O Sm Sm P", "tags": "1001100011101111001100100000111001101100011111010110100111100001110011001211212221112211222111111221212222212112122211212211211122122112211122211111111111111111111111", "positions_angstrom": [[5.288, 1.722, 14.25], [8.002, 7.991, 5.899], [7.133, 3.147, 7.27], [7.779, 6.687, 9.364], [0.448, 5.267, 9.73], [8.863, 3.274, 5.362], [6.727, 7.056, 5.512], [1.797, 2.548, 8.349], [7.363, 5.101, 13.167], [4.962, 10.026, 10.701], [2.45, 6.604, 10.751], [3.029, 1.208, 6.435], [8.505, 0.156, 11.704], [3.772, 1.514, 13.744], [9.774, 4.293, 10.307], [3.966, 6.976, 11.178], [7.755, 9.486, 5.237], [6.931, 1.698, 5.013], [3.064, 2.669, 11.122], [0.462, 8.764, 18.365], [6.109, 5.636, 7.645], [7.339, 0.576, 7.373], [8.476, 4.375, 9.32], [2.779, 5.827, 8.251], [5.842, 5.8, 6.058], [6.678, 1.872, 8.14], [9.803, 2.257, 7.818], [6.895, 0.259, 5.815], [4.059, 9.22, 9.511], [8.896, 8.2, 12.523], [8.823, 4.418, 13.352], [10.271, 7.116, 8.03], [10.006, 3.238, 6.499], [9.738, 9.804, 18.894], [4.67, 5.77, 11.897], [5.298, 10.439, 5.817], [6.028, 4.491, 9.907], [5.993, 3.008, 10.578], [10.113, 4.796, 6.945], [2.876, 5.554, 6.651], [8.895, 7.682, 8.688], [6.961, 2.025, 9.698], [6.415, 2.913, 12.113], [4.014, 8.274, 12.258], [9.337, 9.305, 11.434], [10.368, 2.783, 10.254], [8.03, 8.326, 7.484], [2.55, 4.045, 10.49], [1.516, 6.285, 6.066], [2.877, 1.257, 15.028], [1.405, 10.454, 10.525], [4.183, 9.732, 7.983], [3.366, 2.799, 12.775], [0.881, 2.665, 5.85], [4.234, 6.1, 5.927], [9.235, 8.709, 9.887], [4.547, 7.697, 9.795], [2.546, 9.442, 9.997], [2.063, 5.413, 9.726], [3.01, 3.944, 6.457], [10.464, 6.344, 6.606], [6.355, 4.455, 5.243], [4.367, 0.51, 7.02], [9.536, 4.54, 11.893], [0.521, 0.414, 9.241], [7.1, 5.272, 8.968], [2.219, 2.569, 6.769], [7.271, 3.165, 5.657], [0.379, 1.982, 8.962], [4.496, 2.398, 10.458], [9.401, 7.14, 5.6], [5.075, 1.674, 7.923], [5.468, 7.388, 18.148], [9.268, 10.352, 23.559], [3.959, 7.568, 20.278], [9.278, 4.886, 18.319], [5.768, 8.888, 22.166], [9.496, 6.137, 19.908], [2.268, 1.111, 21.979], [2.269, 3.636, 22.167], [7.518, 1.145, 23.935], [4.02, 8.884, 18.517], [0.63, 5.037, 20.172], [5.668, 6.601, 14.492], [7.517, 7.77, 22.455], [4.016, 6.396, 23.927], [2.406, 5.046, 17.873], [1.815, 0.459, 16.586], [2.268, 10.353, 23.56], [4.019, 9.204, 23.987], [9.266, 1.105, 21.976], [5.838, 0.903, 19.799], [4.01, 2.269, 20.266], [4.122, 10.271, 19.949], [7.508, 10.319, 20.033], [5.868, 9.977, 18.121], [8.922, 2.152, 15.987], [4.018, 1.146, 23.93], [2.268, 8.886, 22.168], [7.519, 7.514, 20.21], [5.769, 6.362, 21.974], [2.241, 6.116, 19.946], [4.018, 2.521, 22.46], [9.268, 3.631, 22.171], [5.768, 5.105, 23.556], [7.515, 3.955, 23.985], [4.016, 7.772, 22.457], [7.584, 3.691, 18.568], [7.517, 9.204, 23.982], [2.366, 0.975, 19.882], [2.569, 1.756, 18.005], [0.519, 3.952, 23.985], [8.746, 1.971, 18.066], [5.769, 10.354, 23.559], [9.27, 8.883, 22.167], [0.515, 6.394, 23.935], [5.473, 6.093, 16.357], [0.7, 9.283, 16.802], [9.271, 6.355, 21.974], [9.166, 1.018, 19.82], [2.262, 6.36, 21.977], [4.019, 3.955, 23.985], [5.821, 2.154, 18.104], [9.322, 5.786, 16.515], [0.517, 7.766, 22.461], [0.524, 1.798, 20.256], [5.764, 6.146, 19.852], [0.259, 1.574, 16.019], [0.518, 9.202, 23.987], [7.517, 6.396, 23.927], [4.894, 4.316, 15.784], [2.268, 5.104, 23.558], [7.517, 2.518, 22.461], [9.422, 5.496, 14.456], [4.011, 5.033, 19.961], [0.518, 2.518, 22.459], [5.768, 3.638, 22.165], [7.539, 5.029, 20.102], [5.934, 4.872, 18.147], [7.489, 2.357, 20.271], [5.77, 1.112, 21.978], [9.268, 5.103, 23.559], [0.516, 1.143, 23.931], [0.567, 7.625, 20.282], [7.696, 6.927, 16.286], [3.433, 6.674, 16.212], [2.08, 7.403, 18.148], [2.115, 1.364, 11.004], [7.692, 7.143, 13.889], [4.03, 3.535, 18.332], [8.777, 2.883, 13.936], [6.034, 9.656, 12.985], [5.29, 4.522, 13.527], [9.784, 7.431, 18.133], [7.545, 0.8, 15.476], [4.749, 9.631, 12.211], [1.818, 9.714, 18.959], [0.458, 9.721, 11.584], [3.658, 9.886, 16.792], [7.708, 8.733, 18.484], [0.902, 6.171, 16.216], [3.728, 0.144, 12.799], [8.157, 3.99, 16.426], [5.436, 0.791, 16.346], [7.363, 1.164, 13.126], [2.186, 6.295, 16.987]]}, "structure_after_r2SCAN": {"cell_angstrom": [10.5, 10.5, 29.0], "elements": "O Si O O O O O O O O O O O Si Si Si O O Si Si O O O O Si Si O Si Si O Si O Si O O O O Si O Si Si O O O Si O O O O O Si O O O O O O O Si O Si O Si O O Si Si Si Si O O O O Hf O O O Hf O O O Hf O O Hf O O Hf Hf O O Hf O O O O Hf O O O O Hf Hf O Hf O Hf Hf O Hf O O O Hf O O Hf O O Hf O O O Hf Hf O Hf O O O O Hf Hf O O Hf O O O O O Hf O O O O O O Sm Sm O O Sm O O P O O O Sm O O O Sm Sm P", "tags": "1001100011101111001100100000111001101100011111010110100111100001110011001211212221112211222111111221212222212112122211212211211122122112211122211111111111111111111111", "positions_angstrom": [[5.339, 1.956, 14.106], [8.002, 7.991, 5.899], [7.133, 3.147, 7.27], [7.766, 6.725, 9.388], [0.47, 5.296, 9.692], [8.863, 3.274, 5.362], [6.727, 7.056, 5.512], [1.797, 2.548, 8.349], [7.454, 5.23, 13.216], [5.045, 10.04, 10.67], [2.447, 6.658, 10.748], [3.029, 1.208, 6.435], [8.611, 0.261, 11.542], [3.821, 1.612, 13.67], [9.79, 4.345, 10.277], [3.969, 7.023, 11.169], [7.755, 9.486, 5.237], [6.931, 1.698, 5.013], [3.086, 2.73, 11.093], [0.667, 9.04, 18.508], [6.109, 5.636, 7.645], [7.339, 0.576, 7.373], [8.486, 4.42, 9.295], [2.779, 5.827, 8.251], [5.842, 5.8, 6.058], [6.678, 1.872, 8.14], [9.803, 2.257, 7.818], [6.895, 0.259, 5.815], [4.105, 9.24, 9.509], [9.022, 8.32, 12.425], [8.938, 4.596, 13.343], [10.271, 7.116, 8.03], [10.006, 3.238, 6.499], [9.984, 10.152, 18.985], [4.686, 5.822, 11.868], [5.298, 10.439, 5.817], [6.023, 4.535, 9.878], [6.032, 3.067, 10.56], [10.113, 4.796, 6.945], [2.876, 5.554, 6.651], [8.895, 7.682, 8.688], [6.972, 2.054, 9.689], [6.543, 3.055, 12.062], [4.055, 8.339, 12.239], [9.432, 9.4, 11.327], [10.37, 2.826, 10.249], [8.03, 8.326, 7.484], [2.584, 4.095, 10.451], [1.516, 6.285, 6.066], [3.005, 1.366, 14.998], [1.466, 10.509, 10.495], [4.183, 9.732, 7.983], [3.316, 2.874, 12.74], [0.881, 2.665, 5.85], [4.234, 6.1, 5.927], [9.296, 8.752, 9.819], [4.566, 7.713, 9.784], [2.605, 9.491, 10.002], [2.075, 5.461, 9.718], [3.01, 3.944, 6.457], [10.464, 6.344, 6.606], [6.355, 4.455, 5.243], [4.367, 0.51, 7.02], [9.572, 4.67, 11.846], [0.543, 0.436, 9.231], [7.104, 5.309, 8.962], [2.219, 2.569, 6.769], [7.271, 3.165, 5.657], [0.378, 2.004, 8.965], [4.544, 2.433, 10.499], [9.401, 7.14, 5.6], [5.075, 1.674, 7.923], [5.629, 7.777, 18.051], [9.492, 10.862, 23.467], [4.159, 8.005, 20.216], [9.513, 5.173, 18.256], [5.991, 9.398, 22.074], [9.624, 6.493, 19.814], [2.491, 1.621, 21.887], [2.492, 4.147, 22.076], [7.742, 1.656, 23.843], [4.215, 9.294, 18.528], [0.813, 5.527, 20.195], [5.679, 6.763, 14.455], [7.74, 8.28, 22.364], [4.24, 6.906, 23.835], [2.419, 5.414, 17.853], [1.947, 0.621, 16.628], [2.492, 10.864, 23.469], [4.243, 9.714, 23.895], [9.49, 1.616, 21.884], [6.045, 1.33, 19.754], [4.217, 2.724, 20.194], [4.323, 10.706, 19.971], [7.712, 10.754, 19.964], [5.971, 10.399, 18.12], [9.081, 2.37, 15.955], [4.242, 1.656, 23.839], [2.492, 9.397, 22.076], [7.698, 7.943, 20.12], [5.992, 6.873, 21.882], [2.461, 6.52, 19.873], [4.241, 3.031, 22.368], [9.491, 4.142, 22.079], [5.992, 5.615, 23.464], [7.738, 4.466, 23.894], [4.24, 8.282, 22.366], [7.788, 4.029, 18.497], [7.74, 9.714, 23.89], [2.61, 1.416, 19.807], [2.895, 2.032, 17.868], [0.743, 4.463, 23.894], [8.938, 2.275, 18.01], [5.992, 10.865, 23.467], [9.493, 9.393, 22.076], [0.739, 6.904, 23.844], [5.594, 6.408, 16.343], [0.797, 9.516, 16.891], [9.495, 6.866, 21.883], [9.405, 1.409, 19.775], [2.486, 6.87, 21.885], [4.242, 4.465, 23.893], [6.094, 2.571, 18.077], [9.473, 6.061, 16.447], [0.741, 8.276, 22.369], [0.761, 2.243, 20.144], [6.001, 6.575, 19.77], [0.405, 1.752, 16.004], [0.742, 9.713, 23.895], [7.741, 6.907, 23.835], [4.976, 4.544, 15.924], [2.491, 5.614, 23.467], [7.74, 3.029, 22.369], [9.584, 5.683, 14.404], [4.222, 5.49, 19.86], [0.742, 3.028, 22.368], [5.991, 4.148, 22.073], [7.766, 5.438, 20.036], [6.202, 5.295, 18.094], [7.738, 2.793, 20.218], [5.994, 1.622, 21.887], [9.492, 5.613, 23.467], [0.739, 1.654, 23.839], [0.8, 8.148, 20.091], [7.812, 7.173, 16.218], [3.555, 6.929, 16.17], [2.273, 7.775, 18.096], [2.151, 1.422, 10.958], [7.729, 7.377, 13.825], [4.196, 3.955, 18.169], [8.946, 3.059, 13.917], [6.118, 9.682, 12.954], [5.332, 4.591, 13.57], [9.896, 7.73, 18.117], [7.656, 1.043, 15.49], [4.826, 9.674, 12.184], [2.062, 10.15, 18.871], [0.539, 9.781, 11.563], [3.794, 10.077, 16.718], [7.924, 9.17, 18.315], [1.013, 6.581, 16.155], [3.839, 0.227, 12.755], [8.344, 4.248, 16.368], [5.422, 1.201, 16.315], [7.521, 1.293, 13.071], [2.29, 6.658, 16.947]]}, "notes_on_the_results": {"known_limit": "Where our DFT code holds a lanthanide's 4f shell in the core, it uses pslibrary's PAW files with an added f projector. That projector was set by agreement with VASP, so a repeat in VASP isn't wholly independent. "}, "run_times": ["melt and quench of 2 cells with the learned potential PET-MAD, 64 runs (166 atoms): 2,978 to 6,451 s each on 4 vCPUs (AMD EPYC, Intel Xeon).", "r²SCAN relaxation in our DFT code, 128 runs (166 atoms): 169 to 1,270 s each on 16 vCPUs (AMD EPYC, Intel Xeon).", "HSE06 single point in our DFT code, 3 runs (166 atoms): 434 to 578 s each on 16 vCPUs (AMD EPYC)."]}